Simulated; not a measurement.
{"formula": "ScGaGe", "space_group": "Cmmm", "property": "electric field gradients and quadrupole couplings", "method": {"name": "r²SCAN", "program": "dft", "known_error": "In our tests on 74 crystals, 83 quadrupole couplings of various elements lay typically 10% from the measured ones, and within 25% four times in five, though small ones can be far off."}, "notes": ["The gradients are for atoms at rest. Vzz is the tensor's principal value of largest size. A coupling is the size of eQVzz/h, for the isotope's tabulated quadrupole moment Q (Stone, IAEA, INDC(NDS)-0833, 2021). A site's number counts its element's sites in the structure's order."], "caution": "Some of these results are doubtful; see the notes after them.", "structure": {"cell": {"a": 3.932, "b": 13.572, "c": 4.011}, "sites": [["Sc", "4i", 0, 0.3498, 0], ["Ga", "2a", 0, 0, 0], ["Ga", "2c", 0.5, 0, 0.5], ["Ge", "4j", 0, 0.1762, 0.5]], "relaxed_in": "r²SCAN", "starting_structure": "a calculated one, made by putting other elements into a structure from the Materials Project or the Crystallography Open Database and relaxing it with the learned potential PET-OMat"}, "values": {"sites": {"Sc": {"Vzz_1e21_V_per_m2": 0.91, "asymmetry": 0.55, "isotope": "45Sc", "quadrupole_coupling_size_MHz": 4.84, "highest_NQR_line_MHz": 1.01}, "Ga1": {"Vzz_1e21_V_per_m2": 7.47, "asymmetry": 0.71, "Vzz_axis": "along c", "isotope": "69Ga", "quadrupole_coupling_size_MHz": 30.9, "highest_NQR_line_MHz": 16.7}, "Ga2": {"Vzz_1e21_V_per_m2": 6.53, "asymmetry": 0.95, "Vzz_axis": "along a", "isotope": "69Ga", "quadrupole_coupling_size_MHz": 27.0, "highest_NQR_line_MHz": 15.4}, "Ge": {"Vzz_1e21_V_per_m2": 14.6, "asymmetry": 0.58, "isotope": "73Ge", "quadrupole_coupling_size_MHz": 69.1, "highest_NQR_line_MHz": 11.2}}}, "ground_state": {"method": "r²SCAN", "program": "dft", "energy_above_hull_meV_per_atom": 64, "magnetic_order": "none"}, "notes_on_the_results": {"notes": ["By Löwdin's projections, Ga1's p orbital along the axis of Vzz holds 0.59 electrons, and the two across it 0.76 each on average; Ga2's p orbital along the axis of Vzz holds 0.59 electrons, and the two across it 0.76 each on average. These counts move charge from anions to cations, so they compare only between sites with like neighbours, and to about 0.03 electron. In our tests an imbalance of under 0.2 electron followed the gradient poorly.", "At Sc and Ge, a coarser mesh of k-points may change the gradient by up to a quarter, or by 0.04 × 10²¹ V/m² where it is small.", "Where the asymmetry is near 1, Vzz's sign and axis say little."]}, "run_times": {"this_property": ["r²SCAN single point with electric field gradients (6 atoms, 3,600 k-points): 17 s on 16 vCPUs (AMD EPYC).", "r²SCAN single point with electric field gradients (6 atoms, 1,728 k-points): 25 s on 4 vCPUs (AMD EPYC).", "r²SCAN single point (6 atoms, 900 k-points): 26 s on 4 vCPUs (AMD EPYC).", "Together these used 7.9 vCPU-minutes."]}}